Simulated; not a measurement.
{"formula": "InI2", "space_group": "Pnna", "property": "spin–orbit splittings at the band edges", "method": {"name": "r²SCAN with spin–orbit coupling", "program": "dft", "known_error": "In our tests on 11 semiconductors with no atom heavier than tellurium, r²SCAN's split-off energies were typically 5% under the measured ones (in Carrier and Wei, arXiv:cond-mat/0403409), while its gaps are usually too narrow, and its spin splittings have had only one test against measurement (Sakano et al., arXiv:1205.3005)."}, "notes": ["The bands, and so the gap, were made self-consistent with spin–orbit coupling, with no atom moved.", "The crystal has an inversion, which with time reversal keeps every level twofold, so no band's spins are split.", "The remaining notes are on the crystal's structure and ground state.", "The gap of a halide in r²SCAN+rVV10 is typically 25 to 35% too narrow, by our tests."], "values": {"r²SCAN_gap_without_the_coupling_eV": 1.79, "r²SCAN_gap_with_the_coupling_eV": 1.75, "valence_top_at": "Γ", "conduction_bottom_at": "Γ", "valence_spin_splitting_meV": 0, "valence_spin_splitting_coefficient_α_eV_Å": 0, "conduction_spin_splitting_meV": 0, "conduction_spin_splitting_coefficient_α_eV_Å": 0}, "structure": {"cell": {"a": 8.396, "b": 10.852, "c": 11.119}, "sites": [["In", "4c", 0.25, 0, 0.1769], ["In", "4d", 0.6558, 0.25, 0.25], ["I", "8e", 0.01, 0.5484, 0.8184], ["I", "8e", 0.1549, 0.6969, 0.4585]], "relaxed_in": "r²SCAN+rVV10", "starting_structure": "a measured one from the Crystallography Open Database"}, "ground_state": {"method": "r²SCAN+rVV10", "program": "dft", "energy_above_hull_meV_per_atom": 5, "magnetic_order": "none"}, "notes_on_the_results": {"notes": ["Without the coupling, neither edge is a threefold level that lies clear of the other bands, so no split-off energy is given."]}, "run_times": {"this_property": ["r²SCAN single point (24 atoms, 12 k-points): 25 s on 4 vCPUs (AMD EPYC).", "r²SCAN single point (24 atoms, 54 k-points): 20 s on 16 vCPUs (AMD EPYC).", "r²SCAN single point with band energies (24 atoms, 12 k-points, bands at 46 k-points): 31 s on 16 vCPUs (AMD EPYC).", "r²SCAN single point with band energies (24 atoms, 12 k-points, bands at 4 k-points): 29 s on 4 vCPUs (AMD EPYC).", "r²SCAN+SOC single point with band energies (24 atoms, 12 k-points, with a search for the band edges over many further k-points): 54 s on 16 vCPUs (AMD EPYC).", "Together these used 32 vCPU-minutes."]}}